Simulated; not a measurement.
{"formula": "AlV4S8", "space_group": "F-43m", "property": "the band gap in the modified Becke–Johnson potential, a semilocal stand-in for a hybrid", "method": {"name": "the mBJ potential, starting from the crystal as relaxed in r²SCAN", "program": "VASP 6.6.1", "run_in": "mBJ", "in_general": "Tran and Blaha's potential (2009) is made for gaps. It is self-consistent on the ground state's structure and magnetic order, without spin–orbit coupling. In our tests against measured gaps, it erred by 0.2 eV without bias for 29 common s–p semiconductors, where r²SCAN was 0.55 too low. mBJ averaged 0.7 too low for wide-gap insulators, 0.4 for empty d shells and 1.3 for copper(I). Open d shells can be far off. VASP gives the potential and its levels, and our own scripts find the band edges.", "caveats": ["The ground state's runs didn't search the filling of the open d or f shell, so a state of lower energy, perhaps with a gap, may have been missed.", "The authors of mBJ fitted its two parameters to the measured band gaps of 23 solids, and this crystal may have been among them."]}, "values": {"band_gap_in_mBJ_in_eV": 0, "excess_of_the_least_direct_gap_over_the_band_gap_in_mBJ_in_eV": null}, "structure": {"cell": {"a": 9.701}, "sites": [["Al", "4a", 0, 0, 0], ["V", "16e", 0.3939, 0.3939, 0.3939], ["S", "16e", 0.1346, 0.1346, 0.1346], ["S", "16e", 0.6284, 0.6284, 0.6284]], "relaxed_in": "r²SCAN", "starting_structure": "a calculated one from the Materials Project"}, "notes_on_the_results": {"notes": ["Band gap in mBJ, by VASP, on the structure and in the magnetic order that r²SCAN gave: none, as the valence and conduction bands overlap, by at least 0.29 eV. It is a half-metal, with a gap of 1.41 eV in the majority spin. It keeps the ground state's symmetry and order of moments, so a gapped state with the orbitals or the charges ordered otherwise would be missed.", "The potential's strength c, which follows from the cell's mean of |∇ρ|/ρ, is 1.23. Becke and Johnson's own potential has c = 1.", "Band gap in r²SCAN itself, by our DFT code in the ground state: none, as the valence and conduction bands overlap, by at least 0.33 eV.", "Moments within atomic spheres in mBJ: V 1.10 μB (r²SCAN has 1.15)."]}, "run_times": {"this_calculation": ["VASP, mBJ ground state and band-edge search, including its r²SCAN start (13 atoms, 5×5×5 k-mesh, spin-polarised): 11 min on 16 vCPUs (AMD EPYC)."]}}